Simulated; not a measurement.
{"formula": "YPd5P2", "space_group": "Immm", "property": "optical response and colour of a metal", "method": {"name": "r²SCAN", "program": "dft", "known_error": "In our tests on 21 metals, its reflectance near 633 nm missed the measured one by 4 percentage points in the median, but by 19 to 28 in copper, TiN and AuAl₂, and in an earlier test by 38 in VN."}, "notes": ["The spectrum is that of independent particles, without local fields or spin–orbit coupling. The free electrons' damping isn't calculated, but taken as 0.1 eV. The transitions between bands are smeared by 0.1 eV, and their lifetimes, which would smooth peaks and dips, are left out.", "A reflectance is a flat surface's at normal incidence, and the colour is that of its mirror reflection in daylight. They and ε are means over polarisations. The film is free-standing and has that mean ε, and the sunlight is AM1.5G. The sphere is far smaller than the wavelength, and a value for a range is a mean over photon energy.", "The lowest plasmon is taken as the first energy at which ε₁ rises through zero with an ε₂ under 2, or under 5 if that zero is sharp. The strongest peak of energy loss can lie far higher. Over 8 eV ε₁ often grazes zero, so the plasmon can be many eV wide, and another zero could have counted. Its energy hasn't been tested against measurement."], "structure": {"cell": {"a": 4.031, "b": 6.988, "c": 9.216}, "sites": [["Y", "2a", 0, 0, 0], ["Pd", "2d", 0.5, 0, 0.5], ["Pd", "8l", 0, 0.1995, 0.3475], ["P", "4j", 0.5, 0, 0.2471]], "relaxed_in": "r²SCAN", "starting_structure": "a calculated one from the Alexandria database"}, "values": {"unscreened_plasma_energy_of_free_electrons_eV": 3.39, "least_unscreened_plasma_energy_over_polarisations_eV": 3.03, "polarisation_of_plasmon_and_onset": "along c", "lowest_plasmon_eV": 14.76, "interband_onset_eV": null, "reflectance_percent": {"450 nm": 41, "550 nm": 47, "633 nm": 53, "650 nm": 54}, "permittivity_at_633_nm": {"ε1": -3.1, "ε2": 14}, "interband_ε2": {"0.5 eV": 76, "0.75 eV": 41, "1 eV": 29, "1.25 eV": 26, "1.5 eV": 20, "2 eV": 13, "3 eV": 9.6, "5 eV": 6.3}, "plasmonic_quality_−ε1/ε2_at_633_nm": 0.22, "colour_CIELAB": {"L*": 74, "a*": 3, "b*": 8, "C*": 8}, "sunlight_absorbed_by_an_opaque_piece_percent": 45, "daylight_through_a_10_nm_film_percent": 36, "width_of_hyperbolic_range_eV": 0.0, "absorption_of_a_small_sphere_in_water_um2_per_um3": {"400 to 700 nm": 20, "700 to 1350 nm": 6.5}, "mean_interband_ε2_from_800_to_2500_nm": 34}, "ground_state": {"method": "r²SCAN", "program": "dft", "energy_above_hull_meV_per_atom": 65, "magnetic_order": "none"}, "notes_on_the_results": {"notes": ["The free electrons' plasma energy is 3.39 eV (3.0 along a, 3.4 along b and 3.7 along c). The plasmon is given for light polarised along c, where the crystal conducts best. That polarisation's ε₁ first rises through zero at 2.45 eV, but with an ε₂ of 8.1 that is too damped to count as a plasmon. The lowest zero that is sharp, or has little loss, is the plasmon at 14.76 eV.", "For light polarised along c, the ε₂ of the transitions between bands is already over 1 at 0.3 eV, the lowest energy that is looked at, so no onset is given. A clear window, in which it stays under 1 just above the plasmon, is looked for only where the plasmon lies under 5 eV.", "At 633 nm, by axis, ε is 2.5 + 13i along a, −7.4 + 15i along b and −4.4 + 13i along c. Depending on the polarisation, it reflects 44% along a, 61% along b and 55% along c, a contrast of 17 points.", "The absorption of a small sphere of it in water has no strong, clear peak between 0.5 and 5 eV, but rises to 63 μm² per μm³ by 5 eV. The sphere's plasmon needs ε₁ near −3.5 and a small ε₂.", "From 1.45 eV to 3.86 eV, ε₁ is negative for one polarisation and positive for another, and that is the widest of several such stretches. But to count as hyperbolic it has to be larger in size than ε₂ in both, and no such range is 0.05 eV wide. Within that stretch it comes nearest at 3.40 eV, where ε is 3.7 + 9.8i along a, −2.4 + 8.3i along b and 4.0 + 8.8i along c."]}, "run_times": {"this_property": ["r²SCAN single point with independent-particle optics (8 atoms, 540 k-points, 270-point k-mesh for the optics, 127 bands, k·p interpolation between the k-points): 66 s on 4 vCPUs (AMD EPYC)."]}}